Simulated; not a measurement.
{"formula": "ScZr2Al2", "space_group": "P4/mbm", "property": "magnetic ground state among collinear orders", "method": {"name": "r²SCAN", "program": "dft", "known_error": "On metals with no moment on V to Ni or in an f shell in our tests, it told rightly whether a magnet has a net moment or is an antiferromagnet in 4 of 7, gave moments to 7 of 18 that have no magnetic order, and made weak magnets' moments several times too large. Its competing phases and elements may have used any of our builds. Put on one zero, their energies agreed within 0.13 meV per atom in nine of ten, but about one magnetic run in fifty ended in another state."}, "notes": ["The moments are spins alone, and a site's is that within a sphere whose radius is about 0.4 of its atom's shortest bond.", "The polarisation is averaged over about 0.1 eV."], "caution": "Some of these results are doubtful; see the notes after them.", "structure": {"cell": {"a": 7.689, "c": 3.518}, "sites": [["Sc", "2a", 0, 0, 0], ["Zr", "4h", 0.1758, 0.6758, 0.5], ["Al", "4g", 0.3788, 0.8788, 0]], "relaxed_in": "r²SCAN", "starting_structure": "a calculated one from the Alexandria database"}, "values": {"magnetic_order": "ferromagnetic", "kind_of_order_is_decided_in_this_method": false, "net_moment_μB_per_formula_unit": 0.61, "magnetisation_T": 0.069, "site_moments_μB": {"Sc": 0.16, "Zr": 0.08}, "spin_polarisation_at_fermi_level_percent": 11, "list_of_orders": [{"order": "parallel spins", "energy_meV_per_magnetic_atom": 0}, {"order": "no moments", "energy_meV_per_magnetic_atom": 4.4}]}, "ground_state": {"method": "r²SCAN", "program": "dft", "energy_above_hull_meV_per_atom": 61}, "notes_on_the_results": {"notes": ["By their coarse meshes of k-points, the list's energies can be several meV off.", "The magnetic order is undecided, since the lowest states are too close to rank with confidence. One of them has no moments, and the values are for another. DFT often gives a metal weak moments that the real one lacks, so this one's may not be real.", "This is the lowest state found from seven collinear starts. The list's distances and energies, per Sc, are from rougher runs with fewer k-points, on the structure relaxed from parallel spins. With the full k-points, and relaxed only where that promised a gain, the best other state lies 2.3 meV per Sc higher. Most of the moment lies outside the spheres of the atoms that count as magnetic, so these energies aren't couplings between those atoms' spins."]}}